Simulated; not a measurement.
{"formula": "HfTiIr2Sb2", "space_group": "Pm", "property": "relaxed structure and formation energy", "method": {"name": "r²SCAN", "program": "dft", "known_error": "On compounds other than oxides and halides in our tests, it missed measured formation enthalpies by 0.06 eV per atom and volumes by 1.6% on average. Its competing phases and elements may have used any of our builds. Put on one zero, their energies agreed within 0.13 meV per atom in nine of ten, but about one magnetic run in fifty ended in another state."}, "notes": ["A learned potential took the relaxation's first steps, and DFT finished it. No distortion of lower symmetry was looked for, except any that an order of spins or orbitals brings, so the crystal may be unstable against one.", "The values with spin–orbit coupling rest on a further run, with no atom moved. All the others leave it out.", "The hull is built from a list of measured and predicted phases of these elements, in the same method. Most of those were relaxed by a learned potential and then loosely by DFT, which in a few left the potential's cell as it was.", "In our tests the cohesive energies of 22 transition metals missed by 0.4 eV per atom on average, and a compound carries its elements' errors in proportion.", "A label such as Hf1 counts that element's sites, in the structure's order.", "The formation energy is relative to hcp Hf, ω-Ti (lower in r²SCAN than its usual form), fcc Ir and rhombohedral Sb.", "Our list of phases has no other structure of this formula, so none was compared.", "With spin–orbit coupling a gap in r²SCAN is usually too narrow, so it needn't be nearer the real one than the gap without."], "caution": "Some of these results are doubtful; see the notes after them.", "structure": {"cell": {"a": 8.796, "b": 4.401, "c": 13.192, "beta": 109.47}, "sites": [["Hf", "1a", 0, 0, 0], ["Hf", "1a", 0.2501, 0, 0.4972], ["Hf", "1a", 0.5019, 0, 0], ["Hf", "1b", 0.1236, 0.5, 0.7471], ["Ti", "1a", 0.7497, 0, 0.4988], ["Ti", "1b", 0.3764, 0.5, 0.25], ["Ti", "1b", 0.6264, 0.5, 0.7487], ["Ti", "1b", 0.8756, 0.5, 0.25], ["Ir", "1a", 0.0564, 0, 0.6201], ["Ir", "1a", 0.3158, 0, 0.1277], ["Ir", "1a", 0.5664, 0, 0.6239], ["Ir", "1a", 0.8145, 0, 0.129], ["Ir", "1b", 0.1873, 0.5, 0.3703], ["Ir", "1b", 0.4412, 0.5, 0.8718], ["Ir", "1b", 0.6867, 0.5, 0.3743], ["Ir", "1b", 0.933, 0.5, 0.8727], ["Sb", "1a", 0.126, 0, 0.249], ["Sb", "1a", 0.3771, 0, 0.7466], ["Sb", "1a", 0.6268, 0, 0.2528], ["Sb", "1a", 0.8721, 0, 0.7476], ["Sb", "1b", 0.2516, 0.5, 0.0005], ["Sb", "1b", 0.5031, 0.5, 0.4989], ["Sb", "1b", 0.7514, 0.5, 0.0018], ["Sb", "1b", 0.9957, 0.5, 0.4948]], "relaxed_in": "r²SCAN", "before_relaxation": {"source": "a calculated one from the Open Quantum Materials Database", "space_group": "Pm", "cell": {"a": 8.835, "b": 4.42, "c": 13.25, "beta": 109.47}, "sites": [["Hf", "1a", 0, 0, 0], ["Hf", "1a", 0.2501, 0, 0.4975], ["Hf", "1a", 0.5016, 0, 0.0002], ["Hf", "1b", 0.1239, 0.5, 0.7475], ["Ti", "1a", 0.7496, 0, 0.4986], ["Ti", "1b", 0.3763, 0.5, 0.2503], ["Ti", "1b", 0.626, 0.5, 0.7486], ["Ti", "1b", 0.8754, 0.5, 0.2499], ["Ir", "1a", 0.057, 0, 0.6206], ["Ir", "1a", 0.3156, 0, 0.1279], ["Ir", "1a", 0.5659, 0, 0.6237], ["Ir", "1a", 0.8142, 0, 0.1287], ["Ir", "1b", 0.1874, 0.5, 0.3709], ["Ir", "1b", 0.4408, 0.5, 0.8722], ["Ir", "1b", 0.6866, 0.5, 0.374], ["Ir", "1b", 0.9332, 0.5, 0.8728], ["Sb", "1a", 0.1257, 0, 0.2492], ["Sb", "1a", 0.3774, 0, 0.7469], ["Sb", "1a", 0.6269, 0, 0.2529], ["Sb", "1a", 0.8716, 0, 0.7474], ["Sb", "1b", 0.2515, 0.5, 0.0009], ["Sb", "1b", 0.5033, 0.5, 0.4988], ["Sb", "1b", 0.7513, 0.5, 0.0017], ["Sb", "1b", 0.9954, 0.5, 0.495]]}}, "values": {"formation_energy_eV_per_atom": -0.983, "energy_above_hull_meV_per_atom": 8, "cohesive_energy_eV_per_atom": 6.05, "band_gap_eV": 1.19, "gap_is_direct": false, "least_direct_gap_eV": 1.3, "density_g_per_cm3": 11.79, "volume_Å3_per_atom": 20.06, "magnetic_order": "none", "formation_energy_with_spin_orbit_eV_per_atom": -0.974, "band_gap_with_spin_orbit_eV": 1.05, "least_direct_gap_with_spin_orbit_eV": 1.16, "dimensions_of_bonding": 3, "is_polar": true, "nearest_neighbours_Å": {"Ir–Sb": 2.64, "Ti–Ir": 2.64, "Hf–Ir": 2.71}, "neighbours": {"Hf1, Hf2, Hf3 and Hf4": "4 Ir at 2.71 to 2.73 Å and 6 Sb at 3.09 to 3.15 Å", "Ti1, Ti2, Ti3 and Ti4": "4 Ir at 2.64 to 2.70 Å and 6 Sb at 3.05 to 3.15 Å", "Ir1, Ir6 and Ir8": "1 Ti at 2.64 to 2.66 Å, 4 Sb at 2.69 to 2.76 Å and 3 Hf at 2.71 to 2.73 Å", "Ir2, Ir4 and Ir5": "4 Sb at 2.67 to 2.73 Å, 2 Ti at 2.65 to 2.67 Å and 2 Hf at 2.71 to 2.73 Å", "Ir3": "4 Sb (1 at 2.64, 1 at 2.68 and 2 at 2.69 Å), 3 Ti (1 at 2.66 and 2 at 2.69 Å) and 1 Hf at 2.73 Å", "Ir7": "4 Sb (1 at 2.65, 1 at 2.66 and 2 at 2.67 Å) and 4 Ti (1 at 2.67, 2 at 2.69 and 1 at 2.70 Å)", "Sb1": "4 Ir at 2.67 Å, 2 Hf at 3.09 and 3.10 Å and 4 Ti (2 at 3.11 and 2 at 3.12 Å)", "Sb2 and Sb7": "4 Ir at 2.68 to 2.76 Å, 2 Ti at 3.09 to 3.15 Å and 4 Hf at 3.10 to 3.15 Å", "Sb3": "4 Ir (2 at 2.67 and 2 at 2.68 Å), 5 Ti (1 at 3.06, 2 at 3.10 and 2 at 3.11 Å) and 1 Hf at 3.15 Å", "Sb4 and Sb8": "4 Ir at 2.64 to 2.72 Å, 3 Ti at 3.05 to 3.10 Å and 3 Hf at 3.12 to 3.14 Å", "Sb5": "4 Ir (2 at 2.71 and 2 at 2.75 Å), 1 Ti at 3.10 Å and 5 Hf (2 at 3.11, 2 at 3.12 and 1 at 3.15 Å)", "Sb6": "4 Ir (1 at 2.66, 2 at 2.69 and 1 at 2.73 Å), 4 Ti (2 at 3.09, 1 at 3.10 and 1 at 3.11 Å) and 2 Hf at 3.12 Å"}, "lowest_mixture_of_other_formulas": [{"formula": "HfIrSb", "space_group": "F-43m", "share_of_atoms": 0.5, "formation_energy_eV_per_atom": -1.045, "structure_is_from": "OQMD"}, {"formula": "TiIrSb", "space_group": "F-43m", "share_of_atoms": 0.5, "formation_energy_eV_per_atom": -0.937, "structure_is_by_analogy": true}], "energy_above_that_mixture_meV_per_atom": 8}, "notes_on_the_results": {"notes": ["No moments survive from a start with parallel spins.", "The band gap is indirect, from Γ to the zone-boundary point k = (0, 0.5, 0.5). The least direct gap lies at Γ. Here k is in the reciprocal axes of the conventional cell.", "Its band edges weren't searched for again with spin–orbit coupling, so its gap with that may be too wide.", "Without spin–orbit coupling, a narrow gap in r²SCAN of a compound of Sb, Te, Hg or Tl can be too wide as well as too narrow."]}, "run_times": {"relaxation_and_ground_state": ["The learned potential PET-MAD, first guess at the structure, which DFT may not use (24 atoms): 13 s on 4 vCPUs (AMD EPYC).", "r²SCAN single point, 2 runs (24 atoms, 18 k-points): 34 s and 74 s (spin-polarised) on 4 vCPUs (AMD EPYC).", "r²SCAN single point (24 atoms, 72 k-points): 37 s on 16 vCPUs (AMD EPYC).", "r²SCAN relaxation (24 atoms, 18 k-points, 5 steps): 20 s on 16 vCPUs (AMD EPYC).", "r²SCAN single point with band energies, 2 runs (24 atoms, 18 k-points): 24 s (bands at 36 k-points) and 55 s (bands at 72 k-points) on 16 vCPUs (AMD EPYC).", "r²SCAN+SOC single point with band energies (24 atoms, 18 k-points, bands at 13 k-points): 66 s on 16 vCPUs (AMD EPYC).", "Together these used 62 vCPU-minutes."]}}